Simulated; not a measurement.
{"formula": "BaSr2Bi2", "space_group": "P-3m1", "property": "lattice thermal conductivity", "of": {"temperature_K": 600}, "method": {"name": "the phonons' Boltzmann equation with three-phonon, four-phonon and isotope scattering, and wave-like tunnelling between branches, on forces from r²SCAN+rVV10", "program": "The DFT code, phono3py 4.13 and FourPhonon 1.3, with our own scripts for the force constants", "known_error": "In our test of r²SCAN near 300 K on 7 crystals with such strongly damped phonons, it was typically a factor of 1.4 from the measured value, and mostly too low."}, "notes": ["The crystal is taken as perfectly ordered, and any mixing of its elements on one kind of site, as in a solid solution, would usually lower the conductivity, and greatly if their masses differ widely.", "The conductivity is a mean over directions, for the perfect lattice as it is at 0 K, whether or not that survives to this temperature.", "The force constants were fitted to the forces in 114 randomly displaced supercells, with Born charges found by perturbation theory with r²SCAN.", "The strongest bonds set the cubic forces' share, which says little of a loosely held atom.", "The carriers' medians are weighted by the heat that each mode carries, and that of the free path needn't be the product of the other two. These medians follow whichever modes still carry the heat, so more scattering can raise them.", "Branches are counted from the lowest at each wavevector.", "The phonons' mesh has 2,475 wavevectors, and a listed mode's share of the heat is that of all its equivalent wavevectors together. The modes nearest Γ also stand for the longer waves that the mesh misses, so their shares, and those of the lowest frequencies, depend on the mesh.", "Tunnelling between branches is in the conductivity, and is left out of the shares of the heat and of the medians.", "Wavevectors q are in the reciprocal axes of the conventional cell.", "The vibrations are calculated without spin–orbit coupling, which can shift them with such heavy atoms.", "The remaining notes are on the crystal's structure and ground state.", "Without spin–orbit coupling, the gap in r²SCAN+rVV10 of a compound of Pb, Bi or Po can be far wider than the real one, as it is in PbTe and Bi₂Te₃.", "With spin–orbit coupling a gap in r²SCAN+rVV10 is usually too narrow, so it needn't be nearer the real one than the gap without."], "caution": "Some of these results are doubtful; see the notes after them.", "structure": {"cell": {"a": 5.523, "c": 8.289}, "sites": [["Ba", "1a", 0, 0, 0], ["Sr", "2d", "1/3", "2/3", 0.3486], ["Bi", "2d", "1/3", "2/3", 0.768]], "relaxed_in": "r²SCAN+rVV10", "starting_structure": "a calculated one from the Alexandria database"}, "values": {"conductivity_W_per_m_K": 0.75, "conductivity_by_axis_W_per_m_K": {"a": 0.7, "b": 0.7, "c": 0.86}, "isotopically_pure_conductivity_W_per_m_K": 0.75, "conductivity_in_100_nm_grains_W_per_m_K": 0.61, "conductivity_by_axis_within_one_100_nm_grain_W_per_m_K": {"a": 0.57, "b": 0.57, "c": 0.69}, "frequency_below_which_heat_is_carried_in_100_nm_grains_cm-1": {"50%": 32, "90%": 60}, "percent_of_heat_by_the_lowest_three_branches_in_100_nm_grains": 77, "lattice_thermal_diffusivity_mm2_per_s": 0.8, "isochoric_heat_capacity_MJ_per_m3_K": 0.94, "heat_carriers": {"median_free_path_nm": 12, "median_speed_km_per_s": 1.7, "median_lifetime_ps": 6.5, "percent_of_heat_capacity_that_carries_half_the_heat": 1.5}, "frequency_below_which_heat_is_carried_cm-1": {"50%": 26, "90%": 56}, "percent_of_heat_by_frequency_cm-1": {"0 to 10": 9, "10 to 20": 28, "20 to 30": 19, "30 to 40": 14, "40 to 50": 14, "50 to 60": 8, "60 to 70": 3, "over 70": 5}, "percent_of_heat_by_branch": {"1": 25, "2": 29, "3": 27, "4": 6, "5": 6, "6": 2, "7 to 15": 5}, "modes_that_carry_the_most_heat": [{"branch": 2, "at": "q = (1/15, 0, 1/11)", "equivalent_wavevectors": 6, "frequency_cm-1": 10, "speed_km_per_s": 1.8, "lifetime_ps": 130, "percent_of_heat": 4.3}, {"branch": 3, "at": "q = (1/15, 0, 0)", "equivalent_wavevectors": 6, "frequency_cm-1": 14, "speed_km_per_s": 2.9, "lifetime_ps": 36, "percent_of_heat": 4.0}, {"branch": 3, "at": "q = (0, 1/15, 1/11)", "equivalent_wavevectors": 6, "frequency_cm-1": 18, "speed_km_per_s": 3.0, "lifetime_ps": 35, "percent_of_heat": 3.3}, {"branch": 2, "at": "q = (1/15, 0, 0)", "equivalent_wavevectors": 6, "frequency_cm-1": 9, "speed_km_per_s": 1.9, "lifetime_ps": 33, "percent_of_heat": 1.6}, {"branch": 1, "at": "q = (1/15, 0, 1/11)", "equivalent_wavevectors": 6, "frequency_cm-1": 7, "speed_km_per_s": 1.7, "lifetime_ps": 48, "percent_of_heat": 1.6}, {"branch": 3, "at": "q = (0, 0, 1/11)", "equivalent_wavevectors": 2, "frequency_cm-1": 7, "speed_km_per_s": 2.0, "lifetime_ps": 110, "percent_of_heat": 1.5}, {"branch": 2, "at": "q = (1/15, 0, 2/11)", "equivalent_wavevectors": 6, "frequency_cm-1": 16, "speed_km_per_s": 1.8, "lifetime_ps": 51, "percent_of_heat": 1.4}, {"branch": 1, "at": "q = (1/15, 1/15, 1/11)", "equivalent_wavevectors": 12, "frequency_cm-1": 13, "speed_km_per_s": 2.0, "lifetime_ps": 19, "percent_of_heat": 1.3}], "heat_capacity_weighted_anharmonic_linewidth_percent_of_frequency": 5.0, "cubic_forces_at_classical_thermal_displacements_percent_of_harmonic": 30, "four_phonon_percent_of_heat_carrying_phonons_scattering": 13, "tunnelling_percent_of_conductivity": 10}, "ground_state": {"method": "r²SCAN+rVV10", "program": "dft", "energy_above_hull_meV_per_atom": 6, "magnetic_order": "none"}, "notes_on_the_results": {"notes": ["The conductivity would be 14% higher without four-phonon scattering, and unchanged in the relaxation-time approximation.", "Our own correction for the longest sound waves, which phono3py's mesh samples poorly, gives 8% of the conductivity.", "The grains' walls are taken to scatter every phonon. The conductivity in grains includes 0.08 W/(m K) of tunnelling, which was calculated again with the walls' scattering added to the modes' widths. The values by axis within one grain include tunnelling.", "Tunnelling isn't calculated again for the mean values without four-phonon scattering and with one isotope of each element, but is held at 0.08 W/(m K).", "By the fitted force constants, the lowest optical mode at Γ is 52 cm⁻¹, moving the atoms mostly perpendicular to c, with 81% of its kinetic energy on Bi and 19% on Sr; and the lowest mode of the waves that double the cell, at L, is 25 cm⁻¹, with 60% of its kinetic energy on Bi, 25% on Sr and 15% on Ba. Under 40 cm⁻¹ the fit can be off by tens of cm⁻¹, and can hide a weak instability. A mode can be low because its atoms are heavy, so these shares needn't show which atom is held most loosely.", "At 600 K its phonons are strongly damped. Heat then also shifts their frequencies, which is left out, and can change the value by a third or more.", "A separate calculation of its harmonic spectrum, by frozen waves, found no imaginary mode at its own wavevectors."]}, "run_times": {"this_property": ["Drawing of randomly displaced supercells: 1 s on 4 vCPUs (AMD EPYC).", "r²SCAN+rVV10 single point, 64 runs: from 9 s (25 atoms, 2×2×2 k-mesh) to 26 s (30 atoms, 2×2×2 k-mesh) on 16 vCPUs (AMD EPYC), summing to 13 min.", "r²SCAN+rVV10 single point, 54 runs: from 15 s (20 atoms, 6 k-points) to 30 s (25 atoms, 6 k-points) on 4 vCPUs (AMD EPYC), summing to 20 min.", "r²SCAN DFPT permittivity and Born charges with their ground state (5 atoms, 144 k-points, 384-point k-mesh for the density and further k-points of its own for the field's response): 26 s on 16 vCPUs (AMD EPYC).", "phono3py and FourPhonon, phonon Boltzmann transport with three-phonon scattering and randomly sampled four-phonon processes, after a fit of force constants to given forces (5 atoms, 2,475 three-phonon q-points): 2.8 min on 16 vCPUs (AMD EPYC).", "Together these used 5.7 vCPU-hours."]}}